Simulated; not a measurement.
{"formula": "La12In3Bi", "space_group": "P4/mmm", "property": "plasma frequency and Fermi velocity", "method": {"name": "r²SCAN", "program": "The DFT code and BoltzTraP2 26.3.1", "known_error": "In our tests on 28 metals, its plasma frequencies missed the measured ones by 13% in the median and were mostly too high, most of all in the magnets Fe and FeSn, at 1.7 and 2.6 times the measured."}, "notes": ["BoltzTraP2 interpolated the bands from 735 irreducible k-points. The sums over the Fermi surface are at 300 K, without spin–orbit coupling. The plasma frequency is Drude's, unscreened. All electrons are taken to have one mean free path λ, which isn't calculated. Correlations that make electrons heavier are left out.", "These are the figures of the magnetic order that is given, and can change much with that order."], "caution": "The crystal's structure or ground state is in some doubt; see the notes after the results.", "structure": {"cell": {"a": 5.086, "c": 20.286}, "sites": [["La", "1a", 0, 0, 0], ["La", "1b", 0, 0, 0.5], ["La", "2g", 0, 0, 0.2503], ["La", "4i", 0, 0.5, 0.1255], ["La", "4i", 0, 0.5, 0.3749], ["In", "1c", 0.5, 0.5, 0], ["In", "2h", 0.5, 0.5, 0.2497], ["Bi", "1d", 0.5, 0.5, 0.5]], "relaxed_in": "r²SCAN", "starting_structure": "a calculated one from the Alexandria database"}, "values": {"plasma_frequency_eV": 2.9, "rms_fermi_velocity_1e5_m_per_s": 2.97, "resistivity_times_mean_free_path_1e-16_ohm_m2": 19.1, "lowest_plasma_frequency_eV": 2.66, "highest_plasma_frequency_eV": 3.01, "resistivity_times_mean_free_path_along_best_axis_1e-16_ohm_m2": 17.6, "resistivity_times_mean_free_path_along_worst_axis_1e-16_ohm_m2": 22.9, "spin_polarisation_of_current_percent": 8}, "ground_state": {"method": "r²SCAN", "program": "dft", "energy_above_hull_meV_per_atom": 26, "magnetic_order": "ferromagnetic", "kind_of_order_is_decided_in_this_method": false}, "notes_on_the_results": {"notes": ["The plasma frequency is 3.01 eV in the ab plane and 2.66 along c, with a root mean square of 2.90.", "The resistivity times λ is 17.6 × 10⁻¹⁶ Ω m² in the ab plane and 22.9 along c, with a harmonic mean of 19.1.", "The mean plasma frequency is 2.13 eV for the majority spin and 1.96 eV for the minority spin, which add in squares. In these sums the two spins have 0.63 and 0.56 states per eV and atom, with root-mean-square velocities of 3.00 and 2.94 × 10⁵ m/s. With one relaxation time, the current's spin polarisation is 8%, in favour of the majority spin.", "The remaining notes are on the crystal's structure and ground state.", "The magnetic order is undecided, since the lowest states are too close to rank with confidence. DFT often gives a metal weak moments that the real one lacks, so this one's may not be real."]}, "run_times": {"this_property": ["r²SCAN single point with band energies, 10 runs (16 atoms, 400 k-points, spin-polarised): from 1.7 min (bands at 30 k-points) to 5.3 min (bands at 320 k-points) on 16 vCPUs (AMD EPYC), summing to 34 min.", "BoltzTraP2, band interpolation and Boltzmann transport, 5 runs (16 atoms): from 4 s (31 bands, 128 irreducible k-points) to 14 s (31 bands, 735 irreducible k-points) on 4 vCPUs (AMD EPYC), summing to 35 s.", "Together these used 9.2 vCPU-hours."]}}